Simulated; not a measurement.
{"title": "HI turning OH into H₂O, on hydroxylated tetragonal SrTiO₃(001), SrO-ended, with 3.3 OH that bridge two Sr and 3.3 lattice OH per nm², with its I going to Sr", "sort": "an anion's removal by an acid", "process": "chemical etching, by neutral molecules or atoms in a vacuum, with no ions, light or solvent", "equation": "*Sr + *OH + HI(g) → *Sr–I + H₂O(g)", "notation": "A star marks an atom that is bound to the rest of the solid, a dot a dangling bond, and (g) one molecule or atom in the gas.", "surface": "hydroxylated tetragonal SrTiO₃(001), SrO-ended, with 3.3 OH that bridge two Sr and 3.3 lattice OH per nm².", "molecules": ["HI, hydrogen iodide"], "series": [{"series": "A molecule parts over two of the surface's atoms (the proton's relay: none; the surface: hydroxylated tetragonal SrTiO₃(001), SrO-ended, with 3.3 OH that bridge two Sr and 3.3 lattice OH per nm²; the atoms to which its halves are drawn: Sr and OH)", "what_changes": "the etchant", "here": "HI"}, {"series": "A molecule parts over two of the surface's atoms (the etchant: HI; the proton's relay: none; the atoms to which its halves are drawn: a cation and OH)", "what_changes": "the surface and its site", "here": "hydroxylated tetragonal SrTiO₃(001), SrO-ended, with 3.3 OH that bridge two Sr and 3.3 lattice OH per nm²; Sr and OH"}], "method": {"slab": "The slab was cut from the bulk crystal, with 5 planes, of which the lowest 2 are held. Water was split on it, at places that were sought with the learned potential PET-MAD and ranked in r²SCAN+rVV10. Its back has the same ending, which is held too. For this record DFT relaxed all but the 52 held atoms of the slab's 120 (Sr₂₄Ti₁₆H₁₆O₆₄), in a periodic cell of 11.00 by 11.00 Å at 90° (1.21 nm²) that is 27.5 Å high.", "dft": "Plane-wave PAW DFT, with a cutoff of 540 eV (around which the plane waves fade out), a 2×2 mesh of k-points shifted from Γ by 0.5 and 0.5 of a step, Gaussian smearing of 0.01 eV and a dipole correction. Each gas is one molecule in a box, at the same cutoff. Structures were converged on r²SCAN+rVV10's own forces, to 0.03 eV/Å unless a doubt says otherwise, by our optimiser, in which a learned potential only chooses the next point. Each energy is then a single point with a search for lower electronic states, magnetic ones included. The values in HSE06-D3(BJ), rev-vdW-DF2, RPBE and ωB97M-V are such single points on r²SCAN+rVV10's structures, and not those methods' own minima or saddles. RPBE has no dispersion term, so can put a state that dispersion binds, as it does a large adsorbed molecule, far too high.", "search": "Paths were searched with the potential PET-MAD (PET-MAD-S 1.6, learned from r²SCAN without spin), with D3(BJ) added. From 3 choices of reacting atoms it relaxed 240 poses with the bonds half made, tried to climb from 3 of them to saddles, and drove the bonds from 30 other starts, and found 14 paths, repeats included. The choices were of these sorts: over two bonded atoms; over two atoms that aren't bonded. One of the lowest paths was then tried in DFT. A path, or another reaction altogether, may exist. Beside those counts, a second search from 23 new starts, with another learned potential, offered DFT no further path. The lowest product was also sought by a second search, from new starts.", "zero_point_terms": "They are harmonic, from the vibrations of 7 atoms at and around the reacting bonds, with all the others held.", "warnings": "The optimiser's points go through the program's interface for dynamics, which can warn of a trajectory's energy whenever the search jumps to an unrelated structure. A real change of electronic state at a given structure shows against its single point, and is then listed as a doubt."}, "known_errors": ["This sort of step hasn't been checked against measurements. Where 17 saddles from the same search were set against experiments, mostly for small molecules on silicon and metals, r²SCAN+rVV10's energy from the gas was off by 0.38 eV on average (70% of their mean size), and too low in 16.", "In a random 44 steps with a whole barrier, a harder search from another seed moved that by a mean 0.04 eV (3%), and lowered no highest saddle by over 0.05 eV, but in two it found only a barrier 0.3 or 0.5 eV (5 or 48%) higher. Of eight with a partial or stray path, it lowered one by 1.05 eV (75% of those barriers' mean). Of 11 with no barrier, it gave a saddle in one. ", "Energies are electronic ones, extrapolated to no smearing, with no zero-point, thermal or entropy terms and no spin–orbit coupling. They hold for this slab and coverage, and the slab's size wasn't varied for this case."], "doubts": ["Some of these results are doubtful; see the notes after them."], "reacting_bonds": {"mechanism_searched": "The molecule's I goes to Sr. Its H goes to OH, which leaves as H₂O.", "where_the_product's_search_began": "over two bonded atoms", "bonds_to_form": ["Sr97–I121", "O113–H122"], "bonds_to_break": ["I121–H122"], "bonds_free_to_break_or_stay": ["O113–Sr97", "O113–Sr101"]}, "outcome": "No path for this step was found, so the barrier is unknown. The search ended thus: “It reacted in another way first.” The product is the lowest that a separate search with the potential found, relaxed by DFT.", "values": [{"quantity": "barrier", "definition": "No path was found.", "eV": null}, {"quantity": "reaction energy", "definition": "The energy of the products apart less that of the reactants apart. It's negative where the step releases energy.", "eV": {"r²SCAN+rVV10": -1.32, "HSE06-D3(BJ)": -1.58, "rev-vdW-DF2": -1.15, "RPBE": -1.16, "ωB97M-V": -1.36}, "agreement": "The slab's 4 methods with dispersion agree on the sign, and span 0.43 eV, or 33% of r²SCAN+rVV10's value. RPBE, without dispersion, has the same sign as r²SCAN+rVV10.", "zero_point_term_to_add_eV": {"r²SCAN+rVV10": 0.1}}], "states": {"about": "All of these are r²SCAN+rVV10's, unless a key names another method. An atom's number is its place in the cell, and a bonded neighbour is any atom within about 1.3 times the sum of the covalent radii, which at a saddle can be a mere contact. Stiff vibrations are the harmonic ones above 1300 cm⁻¹, of the atoms around the reacting bonds alone. A slab's gap and edges are those of the whole thin slab at its k-points, surface states and underside included, so they aren't the material's own. Those points omit Γ, so they can overstate even the slab's gap, and serve only to compare states. Where a molecule has no bound empty level, its LUMO is a state of its box. The dipole is the whole cell's, and is positive where its positive end is on top.", "in_order": [{"state": "the surface before the step", "is": "a minimum", "lengths_Å": {"O113–Sr97": 2.54, "O113–Sr101": 2.54}, "stiff_vibrations_per_cm": [2697, 3871], "bonded_neighbours_Å": {"Sr97": "8 O at 2.53 to 2.93", "Sr101": "8 O at 2.54 to 2.92", "O113": "H117 0.96, Sr97 2.54, Sr101 2.54"}, "bader_charges_e": {"Sr97": 1.63, "Sr101": 1.63, "O113": -1.33}, "gap_eV": {"r²SCAN+rVV10": 2.67, "HSE06-D3(BJ)": 3.81}, "band_edges_from_the_vacuum_eV": {"r²SCAN+rVV10": {"highest_filled": -4.85, "lowest_empty": -2.18}, "HSE06-D3(BJ)": {"highest_filled": -5.55, "lowest_empty": -1.74}}, "dipole_e_Å": 0.0}, {"state": "the arriving gas", "is": "a molecule of HI", "lengths_Å": {"I121–H122": 1.61}, "stiff_vibrations_per_cm": [2322], "bonded_neighbours_Å": {"I121": "H122 1.61", "H122": "I121 1.61"}, "bader_charges_e": {"I121": 0.06, "H122": -0.06}, "homo_lumo_gap_eV": {"r²SCAN+rVV10": 5.62, "HSE06-D3(BJ)": 6.19}}, {"state": "the surface after the step", "is": "a minimum", "lengths_Å": {"Sr97–I121": 3.43}, "stiff_vibrations_per_cm": [3326], "bonded_neighbours_Å": {"Sr97": "O105 2.52, O95 2.52, O91 2.55, O78 2.64, O83 2.73, O93 2.84, O69 2.85, I121 3.43", "Sr101": "O94 2.51, O106 2.52, O91 2.56, O79 2.63, O81 2.72, O71 2.84, O93 2.86, I121 3.41", "I121": "Sr101 3.41, Sr97 3.43"}, "bader_charges_e": {"Sr97": 1.61, "Sr101": 1.61, "I121": -0.78}, "gap_eV": {"r²SCAN+rVV10": 2.66, "HSE06-D3(BJ)": 3.55}, "band_edges_from_the_vacuum_eV": {"r²SCAN+rVV10": {"highest_filled": -5.85, "lowest_empty": -3.19}, "HSE06-D3(BJ)": {"highest_filled": -6.31, "lowest_empty": -2.76}}, "dipole_e_Å": -0.68, "other_bonds_since_the_reactants": "Sr101–I121 formed"}, {"state": "the leaving gas", "is": "a molecule of H₂O", "lengths_Å": {"O113–H122": 0.96}, "stiff_vibrations_per_cm": [1642, 3812, 3913], "bonded_neighbours_Å": {"O113": "H117 0.96, H122 0.96", "H122": "O113 0.96"}, "bader_charges_e": {"O113": -1.14, "H122": 0.57}, "homo_lumo_gap_eV": {"r²SCAN+rVV10": 7.22, "HSE06-D3(BJ)": 7.97}}]}, "structures": {"about": "Positions in Å of the reacting groups and the atoms that hold them, with the vacuum along +z. The minima and saddles are r²SCAN+rVV10's. The slab is periodic in its plane, so two bonded atoms may be printed a cell apart.", "the surface before the step": "Sr97 8.30 10.91 16.29; Sr101 5.60 8.21 16.29; O113 6.63 9.88 17.91; H117 6.55 9.95 18.86", "the surface after the step": "Sr97 8.33 10.96 16.25; Sr101 5.54 8.17 16.25; I121 6.71 9.76 19.02"}, "notes_on_the_results": {"doubts": ["This slab is the plain cut of the crystal's low-temperature form, and leaves out any reconstruction of the real face. Its octahedra have turned to tilt mainly about an axis in the plane, unlike the bare slab's. Its indices are the cubic cell's."]}, "run_times": ["search for the step's paths with the learned potential PET-MAD and D3(BJ), 2 runs (122 atoms): 2,834 to 4,424 s each on 16 vCPUs (AMD EPYC).", "starts for a second search with the learned potential PET-MAD and D3(BJ), 2 runs (122 atoms): 404 to 640 s each on 8 vCPUs (AMD EPYC).", "searches for saddles and their ends with a learned potential, and not DFT, 2 runs (122 atoms): 76 to 98 s each on one shared H100.", "single points on a second search's paths with the learned potential PET-MAD and D3(BJ) (122 atoms): 181 s on 4 vCPUs (AMD EPYC).", "r²SCAN+rVV10 relaxation, with the learned potential PET-MAD choosing the steps, 7 runs (119 to 120 atoms): 68 to 238 s each on 16 vCPUs (AMD EPYC, Intel Xeon).", "r²SCAN+rVV10 single point, with a search for lower electronic states, 7 runs (119 to 120 atoms): 240 to 536 s each on 16 vCPUs (AMD EPYC, AMD EPYC 9755, Intel Xeon).", "r²SCAN+rVV10 relaxation of a molecule in the DFT code, with the learned potential PET-MAD choosing the steps, 2 runs (2 to 3 atoms): 12 to 32 s each on 8 vCPUs (AMD EPYC, Intel Xeon).", "r²SCAN+rVV10 single point of a molecule in the DFT code, with a search for lower electronic states, 2 runs (2 to 3 atoms): 15 to 21 s each on 8 vCPUs (AMD EPYC, Intel Xeon).", "r²SCAN+rVV10 search for saddles and their ends in the DFT code, with the learned potential PET-MAD choosing the steps, 2 runs (122 atoms): 5,960 to 6,955 s each on 16 vCPUs (Intel Xeon, Intel Xeon 6975P-C).", "search for the lowest product with the learned potential PET-MAD and D3(BJ) (122 atoms): 266 s on 16 vCPUs (Intel Xeon).", "first guesses at the step's saddles with the learned potential PET-MAD and D3(BJ) (122 atoms): 286 s on 16 vCPUs (Intel Xeon).", "relaxations with a learned potential, and not DFT (119 atoms): 30 s on one shared H100.", "checks of the proposed structures with the learned potential PET-MAD and D3(BJ) (122 atoms): 42 s on 8 vCPUs (Intel Xeon).", "relaxations with the learned potential PET-MAD and D3(BJ) (119 atoms): 95 s on 8 vCPUs (Intel Xeon).", "rev-vdW-DF2 single point of a molecule in the DFT code, with a search for lower electronic states, 2 runs (2 to 3 atoms): 14 to 32 s each on 8 vCPUs (AMD EPYC, Intel Xeon).", "RPBE single point of a molecule in the DFT code, with a search for lower electronic states, 2 runs (2 to 3 atoms): 9 to 19 s each on 8 vCPUs (AMD EPYC, Intel Xeon).", "HSE06-D3(BJ) single point of a molecule in the DFT code, with a search for lower electronic states, 2 runs (2 to 3 atoms): 14 to 33 s each on 8 vCPUs (AMD EPYC, Intel Xeon).", "ωB97M-V single point of a molecule in the DFT code, with a search for lower electronic states, 2 runs (2 to 3 atoms): 48 to 104 s each on 8 vCPUs (AMD EPYC, Intel Xeon).", "rev-vdW-DF2 single point, with a search for lower electronic states, 2 runs (119 to 120 atoms): 197 to 409 s each on 16 vCPUs (Intel Xeon).", "RPBE single point, with a search for lower electronic states, 2 runs (119 to 120 atoms): 267 to 315 s each on 16 vCPUs (AMD EPYC 9755, Intel Xeon).", "HSE06-D3(BJ) single point, with a search for lower electronic states, 2 runs (119 to 120 atoms): 1,519 to 4,086 s each on 16 vCPUs (AMD EPYC, Intel Xeon).", "a run of the DFT code that needed more memory, 2 runs (119 to 120 atoms): 2,756 to 3,060 s each on 16 vCPUs (Intel Xeon).", "ωB97M-V single point, with a search for lower electronic states (120 atoms): 3,235 s on 32 vCPUs (AMD EPYC).", "ωB97M-V single point, with a search for lower electronic states (119 atoms): 92 s on one H100.", "r²SCAN+rVV10 force constants by finite differences in the DFT code, 2 runs (119 to 120 atoms): 522 to 671 s each on 16 vCPUs (AMD EPYC 9R45, Intel Xeon).", "r²SCAN+rVV10 force constants by finite differences in the DFT code, 2 runs (2 to 3 atoms): 31 to 95 s each on 8 vCPUs (AMD EPYC, Intel Xeon)."]}